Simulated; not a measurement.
{"film": "amorphous Zr₂Al₂O₇", "guest": "Zn", "charge": "+2", "method": "Plane-wave PAW DFT in our DFT code, at Γ, in fixed periodic cells with one added atom of the guest. Many starts were proposed by a learned potential, and r²SCAN found every structure here, with a cutoff of 330 eV, coarse grids and a held total spin. Energies are single points at those structures, with a free spin and the program's search for lower electronic states, in r²SCAN, r²SCAN+rVV10 and PBEsol at 570 eV, and in HSE06 and DD-PBE0 at 510 eV. (The cutoffs are smooth, and the program's warnings quote their upper ends, 10% higher.) Another method may prefer another site, spin or path than r²SCAN's. DD-PBE0 is PBE0 with 1/ε∞ of exact exchange, here 0.26. A full shell with a wide gap was tested for a magnetic state only in r²SCAN. There is no spin–orbit coupling, and no thermal or zero-point term. A cell's highest filled and lowest empty Kohn–Sham levels are given where they lie at the guest, shifted for its images, which can put them outside the gap.", "cells": "The film is modelled by 6 periodic cells, with no surface, which were chosen from 8 for a low energy and a wide gap. First the learned potential PET-MAD-S 1.6 quenched them from the melt at a median rate of about 60 K/ps, with springs to keep hot anions from pairing. r²SCAN, in an earlier build of our DFT code, then aged each by keeping whichever of over 100 local disturbances lowered it, and r²SCAN+rVV10 relaxed it to zero stress. This record uses 2 of them.", "check_against_measurements": "This film and charge haven't been checked. In the method's main check, which it missed, singly charged ions' barriers in SiO₂ and As₂Se₃ were about a quarter too low. Six looser comparisons were from 56% too low to 31% too high, and four disputed or doubtful measurements were missed by factors of 2 to 9.", "known_errors": "Cells' barriers scatter by a median 21% of their mean. A missed chain leaves a barrier too high, and a missed site too low. Searched twice as hard from another seed, 11 barriers under 2.8 eV moved by a mean of 7% (37% at worst). Higher ones are usually too high: 11 moved by a mean of 12% (39% at worst), mostly downwards. The RPA, at r²SCAN's structures, differed from 113 full shells' barriers by a mean of 4%, and VASP's r²SCAN from 14 barriers by 1%. In cells four times as large, 9 barriers at charge +1 moved by a mean of 1.4%, and 3 other saddles weren't found again. Real films have rarer and deeper traps, and other defects, than a few small cells do.", "film_alone": {"atoms_in_a_cell": {"Al": 20, "O": 70, "Zr": 20}, "density_g_per_cm3": 4.74, "r²SCAN_permittivity_at_Γ_as_a_median_of_three_cells": {"static": 15.85, "optical": 3.91}, "gap_at_Γ_eV": {"r²SCAN": 4.27, "r²SCAN+rVV10": 4.26, "PBEsol": 3.74, "HSE06": 5.4, "DD-PBE0": 6.26}}, "definitions": "A cell's barrier is the highest top on the lowest chain of hops found that takes the guest from its lowest site to a site at least 10 Å away, and counts from the lowest site. The search, in r²SCAN, pulled the guest from the low sites in many directions, ran elastic bands between some of them, converged the saddles that mattered, and relaxed to both sides of each. The other methods were run only at the first site and r²SCAN's one or two highest tops, so they can miss their own highest. It's that atom's own barrier, with no field and no other defect. The charge is the whole cell's, and the barrier has no correction for its images. The film's strain energy is that of its atoms as they stand, with the guest taken away, over the untouched film. Its lasting change compares the last site with the first, each emptied and relaxed. Two of the film's atoms count as bonded up to 0.33 Å over their covalent radii's sum, unless both are Si, Ge, B or P and they share two or more N, O or C neighbours. A bond is listed as broken or made only if their distance also changes by over 0.5 Å, and a metal's contacts with metals, Si or Ge aren't listed.", "this_charge's_mean_energy_over_the_stablest_at_mid-gap_eV": {"r²SCAN": 0.0, "HSE06": 0.0}, "methods_spread_percent_of_r²SCAN's": 7, "methods_agree_on_the_cells'_order": true, "rates": {"about": "log₁₀ of the rate a second of such a move, from each method's mean barrier, with an assumed prefactor of 10¹³ a second, no field, and the film and the charge unchanged. An error of 0.2 eV is 1.5 powers of ten at 400 °C.", "100 °C": {"r²SCAN": -22.9, "r²SCAN+rVV10": -23.1, "PBEsol": -20.6, "HSE06": -22.4, "DD-PBE0": -22.4, "r²SCAN's_slowest_and_fastest_cells": [-24.4, -21.4]}, "400 °C": {"r²SCAN": -6.9, "r²SCAN+rVV10": -7.0, "PBEsol": -5.6, "HSE06": -6.6, "DD-PBE0": -6.6, "r²SCAN's_slowest_and_fastest_cells": [-7.7, -6.1]}}, "by_cell": {"cell 1": {"search": "9 paths that a learned potential proposed, 539 pulls and 28 bands met 205 sites and 70 converged saddles, in 21,805 force calls, of which the last 3,858 gained little or nothing. It had gone on from a lower site that was found after it first ended.", "r²SCAN": {"lowest_site": {"film's_bonds_changed": {"broken": {"Al–O": 9, "Zr–O": 19}, "made": {"Al–O": 15, "Zr–O": 19}}, "neighbours_Å": "O 1.94, O 1.96, O 1.97, O 1.99", "guest's_Bader_charge_e": 1.32, "cell's_moment_μB": 0, "film's_strain_energy_eV": 2.85, "atoms_within_3.6_Å_of_the_guest_xyz": "O 1.05 -0.13 1.63; O -1.34 -1.40 0.23; O -1.53 1.24 0.09; O 1.35 -0.23 -1.44; O -0.95 0.53 -2.73; O -0.14 -2.49 -1.73; Zr -2.94 -0.02 0.84; Al -1.80 -1.90 -1.59; Al 0.89 0.89 -2.85; Al -1.11 2.91 0.51; Zr -0.22 -0.56 3.20; O -1.93 0.25 2.63; Zr 3.19 -0.70 -0.51; O 2.10 2.35 -1.28; Al 2.16 2.59 0.53; Al 1.19 -1.88 -2.62; O 0.60 3.44 0.30; O -0.87 2.62 2.29"}, "highest_top": {"distance_from_the_lowest_site_Å": 2.5, "film's_bonds_changed_since_then": {"broken": {"Al–O": 10, "Zr–O": 6}, "made": {"Al–O": 7, "Zr–O": 5}}, "neighbours_Å": "O 1.82, O 1.89, O 1.92", "guest's_Bader_charge_e": 1.29, "cell's_moment_μB": 0, "film's_strain_energy_eV": 4.6}, "hops": [{"top_eV": 2.01, "neighbours_at_the_top_Å": "O 1.80, O 1.99, O 2.08, O 2.27, Al 2.32, O 2.38", "next_site_eV": 1.13, "neighbours_there_Å": "O 1.86, O 1.97, O 2.00, O 2.18", "guest_moves_Å": 1.9, "film's_largest_move_Å": 1.6}, {"top_eV": 1.86, "neighbours_at_the_top_Å": "O 1.79, O 1.99, O 2.02, Al 2.35, O 2.38, O 2.47", "next_site_eV": 0.62, "neighbours_there_Å": "O 1.97, O 1.98, O 1.98, O 2.00", "guest_moves_Å": 2.8, "film's_largest_move_Å": 0.8}, {"neighbours_at_the_top_Å": "O 1.82, O 1.89, O 1.92", "next_site_eV": 0.19, "neighbours_there_Å": "O 1.89, O 1.90, O 1.94, O 2.02, O 2.38", "guest_moves_Å": 4.0, "film's_largest_move_Å": 0.6}, {"top_eV": 2.71, "neighbours_at_the_top_Å": "O 1.85, O 1.87, O 1.89, O 2.13", "next_site_eV": 0.25, "neighbours_there_Å": "O 1.89, O 1.93, O 2.03, O 2.30", "guest_moves_Å": 4.6, "film's_largest_move_Å": 0.6, "lesser_sites_passed": 3}, {"top_eV": 0.77, "neighbours_at_the_top_Å": "O 1.90, O 2.03, O 2.07, O 2.11, O 2.15", "next_site_eV": 0.01, "neighbours_there_Å": "O 1.93, O 1.93, O 2.01, O 2.08", "guest_moves_Å": 2.0, "film's_largest_move_Å": 1.2, "lesser_sites_passed": 4}, {"top_eV": 2.08, "neighbours_at_the_top_Å": "O 1.89, O 1.99, O 2.02, O 2.07, O 2.33", "next_site_eV": 1.7, "neighbours_there_Å": "O 1.94, O 1.97, O 2.09, O 2.14, O 2.15", "guest_moves_Å": 2.7, "film's_largest_move_Å": 2.4, "lesser_sites_passed": 2}], "film's_bonds_changed_at_the_end": {"broken": {"Al–O": 10, "Zr–O": 3}, "made": {"Al–O": 6, "Zr–O": 3}}, "lasting_change_in_the_film_eV": 1.39}}, "cell 2": {"search": "4 paths that a learned potential proposed, 510 pulls and 23 bands met 146 sites and 51 converged saddles, in 15,659 force calls, of which the last 3,763 gained little or nothing.", "r²SCAN": {"lowest_site": {"film's_bonds_changed": {"broken": {"Zr–O": 3}, "made": {"Al–O": 1, "Zr–O": 3}}, "neighbours_Å": "O 2.00, O 2.00, O 2.01, O 2.03", "guest's_Bader_charge_e": 1.34, "cell's_moment_μB": 0, "film's_strain_energy_eV": 2.65, "atoms_within_3.6_Å_of_the_guest_xyz": "O -0.78 1.18 1.41; O 1.28 -1.54 0.09; O -1.71 -1.04 -0.23; O 0.53 1.77 -0.85; O -0.19 0.37 -2.78; Al -0.20 2.72 0.73; O -0.28 -1.22 2.72; Al -3.14 0.03 -0.35; Zr 1.24 -2.15 -1.98; Zr -1.92 0.09 2.67; Al 2.89 -1.27 0.92; O -2.67 1.23 -1.54; O 2.41 -0.47 -2.26; O 3.11 1.23 0.20; O 2.50 -0.30 2.29; Zr -1.09 2.32 -2.30; Al 1.50 0.99 -2.96; O 1.58 2.92 1.10; Al 2.26 2.70 -0.59"}, "highest_top": {"distance_from_the_lowest_site_Å": 3.9, "film's_bonds_changed_since_then": {"broken": {"Al–O": 2, "Zr–O": 3}, "made": {"Al–O": 2, "Zr–O": 3}}, "neighbours_Å": "O 1.92, O 2.02, O 2.04, O 2.09, O 2.21", "guest's_Bader_charge_e": 1.29, "cell's_moment_μB": 0, "film's_strain_energy_eV": 2.78, "atoms_within_3.6_Å_of_the_guest_xyz": "O -0.39 0.72 -1.73; O 1.03 0.82 1.53; O 0.46 -1.98 0.21; O -1.59 1.22 0.58; O 2.05 -0.01 -0.80; O -1.23 -0.72 2.23; Al 1.70 -1.75 -1.08; Zr 0.91 -1.21 2.27; Al -0.56 2.28 1.61; Al -2.60 -0.29 1.12; Zr -1.24 2.60 -1.18; O 0.23 3.13 0.30; Zr 1.65 1.25 -2.54; Zr -1.11 -0.85 -2.97; O 0.73 -1.91 -2.60; Zr 3.03 1.29 0.72; O -2.03 -2.12 -1.66; O -3.42 -0.05 -0.55"}, "hops": [{"top_eV": 2.21, "neighbours_at_the_top_Å": "O 1.85, O 1.97, O 2.03, O 2.21", "next_site_eV": 0.51, "neighbours_there_Å": "O 2.01, O 2.07, O 2.09, O 2.10, O 2.15", "guest_moves_Å": 3.3, "film's_largest_move_Å": 2.9, "lesser_sites_passed": 3}, {"top_eV": 0.74, "neighbours_at_the_top_Å": "O 2.01, O 2.06, O 2.08, O 2.15, O 2.18", "next_site_eV": 0.33, "neighbours_there_Å": "O 1.98, O 2.00, O 2.12, O 2.21, O 2.25", "guest_moves_Å": 0.1, "film's_largest_move_Å": 1.0, "lesser_sites_passed": 3}, {"top_eV": 2.55, "neighbours_at_the_top_Å": "O 1.92, O 2.02, O 2.04, O 2.09, O 2.21", "next_site_eV": 1.0, "neighbours_there_Å": "O 1.97, O 1.99, O 2.02, O 2.04, O 2.04", "guest_moves_Å": 6.7, "film's_largest_move_Å": 1.8, "lesser_sites_passed": 7}, {"top_eV": 1.47, "neighbours_at_the_top_Å": "O 2.00, O 2.02, O 2.02, O 2.05, O 2.05", "next_site_eV": 0.91, "neighbours_there_Å": "O 2.01, O 2.01, O 2.02, O 2.06, O 2.06", "guest_moves_Å": 0.2, "film's_largest_move_Å": 1.1, "lesser_sites_passed": 1}, {"top_eV": 1.97, "neighbours_at_the_top_Å": "O 1.82, O 1.85, O 2.00", "next_site_eV": 0.97, "neighbours_there_Å": "O 1.89, O 1.99, O 1.99, O 2.08, O 2.48", "guest_moves_Å": 4.3, "film's_largest_move_Å": 0.5, "lesser_sites_passed": 2}, {"top_eV": 2.36, "neighbours_at_the_top_Å": "O 1.91, O 1.95, O 1.96, O 2.36, O 2.45", "next_site_eV": 2.15, "neighbours_there_Å": "O 2.01, O 2.04, O 2.11, O 2.11, O 2.30, O 2.38, Zr 2.69", "guest_moves_Å": 2.7, "film's_largest_move_Å": 0.3}], "film's_bonds_changed_at_the_end": {"broken": {"Al–O": 5, "Zr–O": 4}, "made": {"Al–O": 3, "Zr–O": 4}}, "lasting_change_in_the_film_eV": -0.36}}}, "doubts": ["Some of these results are doubtful; see the notes after them."], "notes_on_the_results": {"doubts": ["In cell 1 the guest leaves the film damaged, so a lower way probably exists, which may be a collective one.", "In the single step over the highest top in cell 2, one of the film's atoms moves 0.9 Å, and the guest only 0.3 Å. That may be what frees the guest, or a lower chain may avoid it."]}, "run_times": ["further relaxations at one charge, in r²SCAN at the searches' cutoff, in our DFT code, 2 runs (111 atoms): 1,621 to 2,137 s each on 8 vCPUs (AMD EPYC 9755).", "a stretch of the search for hops, in r²SCAN at the searches' cutoff, in our DFT code, 6 runs (111 atoms): 2,238 to 7,529 s each on 16 vCPUs (AMD EPYC, AMD EPYC 9755, Intel Xeon, Intel Xeon 6975P-C).", "searches for saddles and their ends with a learned potential, and not DFT, 6 runs (111 atoms): 315 to 631 s each on one shared H100.", "saddles from proposed paths, in r²SCAN at the searches' cutoff, in our DFT code, 2 runs (111 atoms): 1,696 to 1,740 s each on 8 vCPUs (AMD EPYC).", "bands that could complete a lower chain, in r²SCAN at the searches' cutoff, in our DFT code, 3 runs (111 atoms): 33 to 38 s each on one H100.", "relaxations of the film with the guest taken out, in r²SCAN at the searches' cutoff, in our DFT code, 3 runs (110 atoms): 161 to 442 s each on 4 vCPUs (AMD EPYC 9755).", "single points in r²SCAN, with the search for lower states, in our DFT code, 9 runs (110 to 111 atoms): 68 to 515 s each on 8 vCPUs (AMD EPYC 9755, Intel Xeon 6975P-C).", "a stretch of the search for hops, in r²SCAN at the searches' cutoff, in our DFT code, 3 runs (111 atoms): 288 to 1,144 s each on one H100.", "saddles from proposed paths, in r²SCAN at the searches' cutoff, in our DFT code (111 atoms): 65 s on one H100.", "single points in r²SCAN, then r²SCAN+rVV10, then PBEsol, with the search for lower states, in our DFT code, 6 runs (111 atoms): 103 to 210 s each on 8 vCPUs (AMD EPYC 9755, Intel Xeon).", "single points in HSE06, then DD-PBE0, with the search for lower states, in our DFT code, 6 runs (111 atoms): 15 to 26 s each on one H100."]}